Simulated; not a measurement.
{"formula": "PdCuAu6", "space_group": "P4/mmm", "property": "relaxed structure and formation energy", "method": {"name": "r²SCAN", "program": "our DFT code", "known_error": "On alloys and other crystals with few anions or none in our tests, it missed measured formation enthalpies by 0.05 eV per atom and volumes by 1.5% on average. Its competing phases and elements may have used any of our builds. Put on one zero, their energies agreed within 0.13 meV per atom in nine of ten, but about one magnetic run in fifty ended in another state."}, "notes": ["A learned potential took the relaxation's first steps, and DFT finished it. No distortion of lower symmetry was looked for, except any that an order of spins or orbitals brings, so the crystal may be unstable against one.", "The values with spin–orbit coupling rest on a further run, with no atom moved. All the others leave it out. In our tests on six compounds, our DFT code and VASP differed by 0.01 eV per atom on average in the coupling's effect on the formation energy.", "The hull is built from a list of measured and predicted phases of these elements, in the same method. Most of those were relaxed by a learned potential and then loosely by DFT, which in a few left the potential's cell as it was.", "In our tests the cohesive energies of 22 transition metals missed by 0.4 eV per atom on average, and a compound carries its elements' errors in proportion.", "The states at the Fermi level are averaged over about 0.1 eV.", "A label such as Au1 counts that element's sites, in the structure's order.", "The formation energy is relative to fcc Pd (ferromagnetic in r²SCAN, unlike the real metal; the moments lower that metal by about 10 meV per Pd atom), fcc Cu and fcc Au.", "Our list of phases has no other structure of this formula, so none was compared."], "structure": {"cell": {"a": 4.037, "c": 8.089}, "sites": [["Pd", "1a", 0, 0, 0], ["Cu", "1b", 0, 0, 0.5], ["Au", "1c", 0.5, 0.5, 0], ["Au", "1d", 0.5, 0.5, 0.5], ["Au", "4i", 0, 0.5, 0.2552]], "relaxed_in": "r²SCAN", "before_relaxation": {"source": "a calculated one from the Alexandria database", "space_group": "P4/mmm", "cell": {"a": 4.088, "c": 8.154}, "sites": [["Pd", "1a", 0, 0, 0], ["Cu", "1b", 0, 0, 0.5], ["Au", "1c", 0.5, 0.5, 0], ["Au", "1d", 0.5, 0.5, 0.5], ["Au", "4i", 0, 0.5, 0.2547]]}}, "values": {"formation_energy_eV_per_atom": -0.056, "energy_above_hull_meV_per_atom": 9, "cohesive_energy_eV_per_atom": 3.62, "band_gap_eV": 0.0, "states_at_fermi_level_per_eV_per_atom": 0.28, "unenhanced_sommerfeld_coefficient_mJ_per_K2_per_mol_of_atoms": 0.67, "density_g_per_cm3": 17.03, "volume_Å3_per_atom": 16.48, "magnetic_order": "none", "formation_energy_with_spin_orbit_eV_per_atom": -0.066, "band_gap_with_spin_orbit_eV": 0.0, "states_at_fermi_level_with_spin_orbit_per_eV_per_atom": 0.29, "dimensions_of_bonding": 3, "is_polar": false, "nearest_neighbours_Å": {"Au–Au": 2.83, "Cu–Au": 2.83, "Pd–Au": 2.85}, "neighbours": {"Pd": "12 Au (4 at 2.85 and 8 at 2.89 Å) [cuboctahedron]", "Cu": "12 Au (8 at 2.83 and 4 at 2.85 Å) [cuboctahedron]", "Au1": "4 Pd at 2.85 Å and 8 Au at 2.89 Å [cuboctahedron]", "Au2": "8 Au at 2.83 Å and 4 Cu at 2.85 Å [cuboctahedron]", "Au3": "2 Cu at 2.83 Å, 8 Au (2 at 2.83, 4 at 2.85 and 2 at 2.89 Å) and 2 Pd at 2.89 Å [cuboctahedron]"}, "lowest_mixture_of_other_formulas": [{"formula": "CuAu2", "space_group": "I4/mmm", "share_of_atoms": 0.375, "formation_energy_eV_per_atom": -0.046, "structure_is_from": "Alexandria"}, {"formula": "PdAu5", "space_group": "Cmmm", "share_of_atoms": 0.375, "formation_energy_eV_per_atom": -0.064, "structure_is_from": "Alexandria"}, {"formula": "PdAu3", "space_group": "I4/mmm", "share_of_atoms": 0.25, "formation_energy_eV_per_atom": -0.092, "structure_is_from": "the Materials Project"}], "energy_above_that_mixture_meV_per_atom": 9}, "notes_on_the_results": {"notes": ["The relaxed crystal is itself among the listed phases, one from Alexandria.", "No lower state came from starting with parallel or opposed spins."]}, "run_times": {"relaxation_and_ground_state": ["The learned potential PET-MAD, first guess at the structure, which DFT may not use (8 atoms): 10 s on 4 vCPUs (AMD EPYC).", "Our DFT code, r²SCAN single point, 11 runs: from 8 s (8 atoms, 294 k-points, light settings) to 31 s (16 atoms, 144 k-points, spin-polarised, light settings) on 4 vCPUs (AMD EPYC), summing to 2.9 min.", "Our DFT code, r²SCAN single point (16 atoms, 144 k-points, spin-polarised, light settings): 12 s on 16 vCPUs (AMD EPYC).", "Our DFT code, r²SCAN relaxation (8 atoms, 294 k-points, 7 steps): 23 s on 4 vCPUs (AMD EPYC).", "Our DFT code, r²SCAN single point with band energies (8 atoms, 384 k-points, bands at 160 k-points): 24 s on 4 vCPUs (AMD EPYC).", "Our DFT code, r²SCAN single point with density of states (8 atoms, 144 k-points, 1,152-point k-mesh for the density of states): 19 s on 4 vCPUs (AMD EPYC).", "Our DFT code, r²SCAN+SOC single point with density of states (8 atoms, 144 k-points, 1,152-point k-mesh for the density of states): 14 s on 16 vCPUs (AMD EPYC).", "Together these used 24 vCPU-minutes."]}}